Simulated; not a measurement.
{"formula": "Y(CO3)(OH)", "space_group": "P2_12_12_1", "property": "refractive index and optical absorption", "method": {"name": "r²SCAN by independent particles, moved to HSE06's gap, without excitons, local fields, phonons or spin–orbit coupling", "program": "dft", "known_error": "In our tests on 54 crystals with direct gaps over 1.2 eV, it missed the refractive index measured below the gap by 3% on average, while Abbe numbers were about a quarter too high, and absorption near the edge was often only half the measured."}, "notes": ["The onsets share the error of HSE06's gap. In our tests on 19 crystals other than halides to which it gave over 6 eV, HSE06 missed the measured gap, mostly an edge of absorption, by 0.65 eV on average, and was usually too narrow.", "The remaining notes are on the crystal's structure and ground state.", "The gap in r²SCAN is typically 20 to 30% too narrow, by our tests."], "structure": {"cell": {"a": 4.807, "b": 6.979, "c": 8.497}, "sites": [["Y", "4a", 0.0187, 0.1189, 0.1642], ["H", "4a", 0.1223, 0.2547, 0.4659], ["C", "4a", 0.0062, 0.0473, 0.8314], ["O", "4a", -0.0025, 0.2988, 0.3839], ["O", "4a", 0.0244, 0.4457, 0.7919], ["O", "4a", 0.2029, 0.6095, 0.5901], ["O", "4a", 0.2472, 0.9196, 0.3833]], "relaxed_in": "r²SCAN", "starting_structure": "a calculated one from the Alexandria database"}, "values": {"refractive_index_at_long_wavelengths": 1.73, "electronic_permittivity": 2.99, "refractive_index_at_589_nm": 1.75, "refractive_index_at_589_nm_by_polarisation": {"along a": 1.77, "along b": 1.71, "along c": 1.76}, "birefringence_at_long_wavelengths": 0.062, "birefringence_at_589_nm": 0.065, "abbe_number": 63, "onset_of_direct_absorption_at_1_per_μm_eV": 7.44, "onset_above_band_gap_eV": 0.18, "onset_of_direct_absorption_at_10_per_μm_eV": 7.84, "direct_absorption_at_589_nm_per_μm": 0, "efficiency_of_an_ideal_solar_cell_0.5_μm_thick_by_direct_absorption_percent": 0.0}, "ground_state": {"method": "r²SCAN", "program": "dft", "energy_above_hull_meV_per_atom": 0, "magnetic_order": "none"}, "notes_on_the_results": {"notes": ["Every transition is moved up by 1.28 eV, which makes the least direct gap 7.33 eV, as in HSE06. The band gap in HSE06 is 7.26 eV, and without phonons nothing is absorbed between the two.", "The transition across r²SCAN's least direct gap, at Γ, is forbidden or nearly so: its Kane energy 2|p|²/m is under 0.01 eV. The first transition at that point whose mean Kane energy is 1 eV or more lies 0.86 eV higher.", "Some polarisation reaches 1 per μm at 7.36 eV, and at 7.69 eV all of them do, a spread of 0.33 eV. By axis, it is first reached at 7.36 eV along a, 7.69 eV along b and 7.47 eV along c.", "Up to 14 eV, the mean ε₂, smoothed by 0.1 eV, has a peak of 5.1 at 9.3 eV."]}, "run_times": {"this_property": ["HSE06 single point with band energies (28 atoms, 24 k-points, bands at 6 k-points): 16 s on 16 vCPUs (AMD EPYC).", "r²SCAN single point with independent-particle optics (28 atoms, 60 k-points, 30-point k-mesh for the optics, 173 bands, k·p interpolation between the k-points): 2.2 min on 4 vCPUs (Intel Xeon).", "r²SCAN single point with independent-particle optics (28 atoms, 60 k-points, 1 k-point for the optics, 70 empty bands): 44 s on 4 vCPUs (Intel Xeon).", "Together these used 16 vCPU-minutes."]}}